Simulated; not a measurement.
{"formula": "Hf2ZrPt4Sb4", "space_group": "I-42m", "property": "relaxed structure and formation energy", "method": {"name": "r²SCAN", "program": "our DFT code", "known_error": "On compounds other than oxides and halides in our tests, it missed measured formation enthalpies by 0.06 eV per atom and volumes by 1.6% on average. Its competing phases and elements may have used one too. Put on one zero, their energies agreed within 0.13 meV per atom in nine of ten, but about one magnetic run in fifty ended in another state."}, "notes": ["A learned potential took the relaxation's first steps, and DFT finished it. No distortion of lower symmetry was looked for, except any that an order of spins or orbitals brings, so the crystal may be unstable against one.", "The values with spin–orbit coupling rest on a further run, with no atom moved. All the others leave it out. In our tests on six compounds, our DFT code and VASP differed by 0.01 eV per atom on average in the coupling's effect on the formation energy.", "The hull is built from a list of measured and predicted phases of these elements, in the same method. Most of those were relaxed by a learned potential and then loosely by DFT, which in a few left the potential's cell as it was.", "In our tests the cohesive energies of 22 transition metals missed by 0.4 eV per atom on average, and a compound carries its elements' errors in proportion.", "A label such as Sb1 counts that element's sites, in the structure's order.", "The formation energy is relative to hcp Hf, ω-Zr (lower in r²SCAN than its usual form), fcc Pt and rhombohedral Sb.", "Our list of phases has no other structure of this formula, so none was compared.", "The gap in r²SCAN is typically 20 to 30% too narrow, by our tests.", "With spin–orbit coupling a gap in r²SCAN is usually too narrow, so it needn't be nearer the real one than the gap without."], "structure": {"cell": {"a": 6.371, "c": 12.482}, "sites": [["Hf", "4d", 0, 0.5, 0.25], ["Zr", "2a", 0, 0, 0], ["Pt", "8i", 0.2358, 0.2358, 0.1321], ["Sb", "4c", 0, 0.5, 0], ["Sb", "4e", 0, 0, 0.2662]], "relaxed_in": "r²SCAN", "before_relaxation": {"source": "a calculated one from the Open Quantum Materials Database", "space_group": "I-42m", "cell": {"a": 6.387, "c": 12.541}, "sites": [["Hf", "4d", 0, 0.5, 0.25], ["Zr", "2a", 0, 0, 0], ["Pt", "8i", 0.2362, 0.2362, 0.1321], ["Sb", "4c", 0, 0.5, 0], ["Sb", "4e", 0, 0, 0.2668]]}}, "values": {"formation_energy_eV_per_atom": -0.981, "energy_above_hull_meV_per_atom": 0, "cohesive_energy_eV_per_atom": 5.65, "band_gap_eV": 1.27, "gap_is_direct": false, "least_direct_gap_eV": 1.51, "density_g_per_cm3": 11.25, "volume_Å3_per_atom": 23.03, "magnetic_order": "none", "formation_energy_with_spin_orbit_eV_per_atom": -0.969, "band_gap_with_spin_orbit_eV": 1.12, "least_direct_gap_with_spin_orbit_eV": 1.39, "dimensions_of_bonding": 3, "is_polar": false, "nearest_neighbours_Å": {"Hf–Pt": 2.69, "Zr–Pt": 2.69, "Pt–Sb": 2.7}, "neighbours": {"Hf": "4 Pt at 2.69 Å and 6 Sb (2 at 3.12 and 4 at 3.19 Å)", "Zr": "4 Pt at 2.69 Å and 6 Sb (4 at 3.19 and 2 at 3.32 Å)", "Pt": "1 Zr at 2.69 Å, 2 Hf at 2.69 Å and 4 Sb (2 at 2.70 and 2 at 2.79 Å)", "Sb1": "4 Pt at 2.79 Å, 2 Hf at 3.12 Å and 2 Zr at 3.19 Å", "Sb2": "4 Pt at 2.70 Å, 4 Hf at 3.19 Å and 1 Zr at 3.32 Å"}, "lowest_mixture_of_other_formulas": [{"formula": "Hf3Pt4Sb4", "space_group": "I-42m", "share_of_atoms": 0.667, "formation_energy_eV_per_atom": -0.962, "structure_is_from": "OQMD"}, {"formula": "Zr3Pt4Sb4", "space_group": "I-42m", "share_of_atoms": 0.333, "formation_energy_eV_per_atom": -1.019, "structure_is_from": "OQMD"}], "energy_above_that_mixture_meV_per_atom": 0}, "notes_on_the_results": {"notes": ["No moments survive from a start with parallel spins.", "The band gap is indirect, from Γ to the zone-boundary point k = (0, 0, 1). The least direct gap lies at Γ. Here k is in the reciprocal axes of the conventional cell."]}, "run_times": {"relaxation_and_ground_state": ["The learned potential PET-MAD, first guess at the structure, which DFT may not use (11 atoms): 10 s on 4 vCPUs (AMD EPYC).", "Our DFT code, r²SCAN single point, 3 runs (11 atoms): from 11 s (3×3×3 k-mesh) to 21 s (147 k-points) on 4 vCPUs (AMD EPYC), summing to 51 s.", "Our DFT code, r²SCAN relaxation (11 atoms, 32 k-points, 6 steps): 23 s on 4 vCPUs (AMD EPYC).", "Our DFT code, r²SCAN single point with band energies, 2 runs (11 atoms, 36 k-points): 20 s (bands at 18 k-points) and 27 s (bands at 40 k-points) on 4 vCPUs (AMD EPYC).", "Our DFT code, r²SCAN+SOC single point with band energies, 2 runs (11 atoms, 3×3×3 k-mesh): 13 s (with a search for the band edges over many further k-points) and 16 s (bands at 9 k-points) on 16 vCPUs (AMD EPYC).", "Together these used 16 vCPU-minutes."]}}